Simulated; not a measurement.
{"formula": "Ga2AsP", "space_group": "P-4m2", "property": "Seebeck coefficient against doping and temperature", "of": {"carriers": "electrons"}, "method": {"name": "Boltzmann equation at a constant relaxation time, on r²SCAN's bands with spin–orbit coupling", "program": "The DFT code and BoltzTraP2 26.3.1"}, "notes": ["BoltzTraP2 interpolated the bands from 407 k-points that symmetry leaves distinct, and misses further points near the edges by about 1 meV.", "Each mass is that of one parabolic band with as many electrons and the same conductivity or Seebeck coefficient.", "The values without an axis are for grains of all orientations side by side.", "While one sign of carrier conducts, the coefficient depends on how the relaxation time changes with energy, and not on its length. The second set of values has scattering in proportion to the density of states, which in doped crystals missed measurements by more, nearly always falling short, and sometimes had the wrong sign.", "Doping only moves the Fermi level in the static crystal's bands, which is crude at 10²¹ per cm³. Phonon drag and polarons are left out, and whether the crystal can be so doped or so heated isn't calculated.", "The remaining notes are on the crystal's structure and ground state.", "The gap in r²SCAN is typically 20 to 30% too narrow, by our tests."], "caution": "Some of these results are doubtful; see the notes after them.", "structure": {"cell": {"a": 3.929, "c": 5.559}, "sites": [["Ga", "2g", 0, 0.5, 0.2585], ["As", "1a", 0, 0, 0], ["P", "1c", 0.5, 0.5, 0.5]], "relaxed_in": "r²SCAN", "starting_structure": "an ordered model of a disordered alloy, made by putting other elements into a structure from the Materials Project or the Crystallography Open Database and relaxing it with the learned potential PET-OMat"}, "values": {"net_doping_per_cm3": [1e+18, 1e+19, 1e+20, 1e+21], "seebeck_coefficient_microvolt_per_K": {"300 K": [-420, -240, -134, -46], "600 K": [-588, -394, -224, -91], "900 K": [-672, -475, -287, -131]}, "seebeck_coefficient_with_scattering_by_density_of_states_microvolt_per_K": {"300 K": [-320, -140, -43, -21], "600 K": [-446, -255, -110, -43], "900 K": [-536, -341, -170, -66]}, "seebeck_coefficient_by_axis_microvolt_per_K": {"a": {"300 K": [-432, -253, -143, -47], "600 K": [-602, -408, -232, -93], "900 K": [-681, -484, -294, -133]}, "c": {"300 K": [-404, -224, -119, -44], "600 K": [-565, -372, -208, -87], "900 K": [-655, -458, -273, -126]}}, "conductivity_over_relaxation_time_1e18_per_ohm_m_s": {"300 K": [0.084, 0.84, 8.6, 83], "600 K": [0.085, 0.85, 8.6, 82], "900 K": [0.084, 0.84, 8.4, 81]}, "conductivity_over_relaxation_time_by_axis_1e18_per_ohm_m_s": {"a": {"300 K": [0.069, 0.7, 8.0, 86], "600 K": [0.079, 0.79, 8.3, 85], "900 K": [0.082, 0.82, 8.3, 83]}, "c": {"300 K": [0.11, 1.1, 9.6, 79], "600 K": [0.098, 0.97, 9.1, 78], "900 K": [0.088, 0.88, 8.5, 76]}}, "undoped_seebeck_coefficient_microvolt_per_K": {"900 K": -210}, "undoped_seebeck_coefficient_with_scattering_by_density_of_states_microvolt_per_K": {"900 K": -183}, "undoped_seebeck_coefficient_by_axis_microvolt_per_K": {"a": {"900 K": -194}, "c": {"900 K": -244}}, "undoped_conductivity_over_relaxation_time_1e18_per_ohm_m_s": {"900 K": 0.0009}, "undoped_conductivity_over_relaxation_time_by_axis_1e18_per_ohm_m_s": {"a": {"900 K": 0.0009}, "c": {"900 K": 0.00092}}, "undoped_carriers_of_each_sign_per_cm3": {"900 K": 6400000000000000.0}, "fermi_level_above_the_conduction_band_bottom_eV": {"300 K": [-0.05, 0.02, 0.12, 0.33], "600 K": [-0.18, -0.05, 0.09, 0.32], "900 K": [-0.34, -0.16, 0.03, 0.3]}, "conductivity_mass_in_electron_masses": {"300 K": [0.33, 0.34, 0.33, 0.34], "600 K": [0.33, 0.33, 0.33, 0.34], "900 K": [0.33, 0.33, 0.34, 0.35]}, "seebeck_mass_in_electron_masses": {"300 K": [0.56, 0.63, 1.1, 1.6], "600 K": [1.0, 1.1, 1.3, 1.6], "900 K": [1.3, 1.3, 1.4, 1.7]}, "highest_power_factor_over_relaxation_time_1e10_W_per_m_K2_s": {"300 K": 20, "600 K": 69, "900 K": 140}, "doping_at_that_power_factor_per_cm3": {"300 K": 3e+20, "600 K": 1e+21, "900 K": 1e+21}, "seebeck_coefficient_at_that_power_factor_microvolt_per_K": {"300 K": -86, "600 K": -91, "900 K": -131}, "with_a_coefficient_of_at_least_100_microvolt_per_K": {"highest_power_factor_over_relaxation_time_1e10_W_per_m_K2_s": {"300 K": 20, "600 K": 68}, "doping_at_that_power_factor_per_cm3": {"300 K": 2e+20, "600 K": 8e+20}, "seebeck_coefficient_at_that_power_factor_microvolt_per_K": {"300 K": -101, "600 K": -101}}, "gap_of_these_bands_eV": 1.48}, "ground_state": {"method": "r²SCAN", "program": "dft", "energy_above_hull_meV_per_atom": 8, "magnetic_order": "none"}, "notes_on_the_results": {"notes": ["The bands have a gap of 1.48 eV, against a gap of 1.55 eV without spin–orbit coupling.", "Within 0.3 eV of their bottom, the conduction bands have minima at M (one valley), at Γ (one valley, 0.02 eV higher), at R (2 valleys, 0.09 eV higher) and at R (2 valleys, 0.12 eV higher). Valleys with a barrier of under 15 meV between them count as one.", "The undoped values hang on the gap, and the coefficient above all on the assumption that electrons and holes have the same relaxation time. At 900 K they hold only for a perfect crystal, since a real one's defects can outnumber so few carriers. At 300 and 600 K the gap is too wide for the sums to give them.", "The highest power factor is sought among the dopings of 10¹⁷ to 10²¹ per cm³ that give the coefficient the carriers' own sign, and leave the Fermi level within 0.5 eV of the gap. At 600 and 900 K it is still rising at one of those limits. At 300 and 600 K its coefficient is under 100 μV/K in size, so the carriers' own conduction of heat would leave a poor thermoelectric."], "on_the_method": {"known_error": "In our only tests with gaps over 1 eV in r²SCAN, on three oxides and TiCoSb, whose gaps reach 2.2 eV, it fell short of all 14 measured coefficients, typically by a third."}}, "run_times": {"this_property": ["r²SCAN+SOC single point with band energies, 2 runs (4 atoms, 96 k-points): 12 s (bands at 18 k-points) and 16 s (bands at 60 k-points) on 4 vCPUs (Intel Xeon).", "r²SCAN+SOC single point with band energies, 2 runs (4 atoms, 96 k-points): 14 s (bands at 162 k-points) and 17 s (bands at 203 k-points) on 16 vCPUs (AMD EPYC).", "BoltzTraP2, band interpolation and Boltzmann transport (4 atoms, 14 bands, 407 irreducible k-points): 32 s on 4 vCPUs (AMD EPYC).", "BoltzTraP2, band interpolation and search for valleys (4 atoms, 14 bands, 407 irreducible k-points): 34 s on 4 vCPUs (AMD EPYC).", "Together these used 15 vCPU-minutes."]}}